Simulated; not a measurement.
{"formula": "Ca2PtGe3", "space_group": "P6/mmm", "property": "phonon spectrum", "method": {"name": "harmonic phonons by finite displacements in r²SCAN", "program": "The DFT code for the forces and phonopy 4.13 for the interpolation, with our own scripts for the force constants and sums", "known_error": "In our tests on crystals that r²SCAN makes metals without moments, the entropy at 298 K was typically 2% from the measured one and at worst 13% too low (13 crystals), the highest optical frequency at Γ, without any longitudinal shift, typically 4% and at worst 14% (14), and the zone's boundary wasn't tested."}, "notes": ["The force constants are from frozen waves at 6 distinct wavevectors, on a superlattice that is at least 16 Å across.", "The electrons are smeared by 0.15 eV, which weakens any anomaly that comes from the Fermi surface.", "The sums over the modes are given whether or not the crystal survives to each temperature, and leave out anharmonicity, thermal expansion and the electrons' part.", "The k-points can move a metal's low modes far: in our tests a denser mesh raised one by half in one metal, and made a large imaginary one real in another.", "An instability that the Fermi surface causes between the calculated wavevectors could be missed, as could a weak one to a uniform strain.", "The Debye temperature is that of a Debye spectrum with the same mean frequency, and can lie far from the usual one, which rests on the sound waves.", "The dispersion's lines are in the reciprocal axes of the conventional cell, and run from Γ up to the wave that doubles the primitive cell. A point with * is interpolated, which is least sure for the lowest branches, and can make a real mode imaginary.", "The values leave out spin–orbit coupling."], "structure": {"cell": {"a": 8.456, "c": 4.23}, "sites": [["Ca", "1a", 0, 0, 0], ["Ca", "3f", 0.5, 0, 0], ["Pt", "2d", "1/3", "2/3", 0.5], ["Ge", "6m", 0.1672, 0.3344, 0.5]], "relaxed_in": "r²SCAN", "starting_structure": "a calculated one from the Open Quantum Materials Database"}, "values": {"has_imaginary_modes": false, "highest_frequency_cm-1": 270, "optical_frequencies_at_gamma_cm-1": [68, 74, 74, 86, 90, 94, 94, 94, 94, 102, 118, 118, 136, 136, 142, 149, 153, 153, 164, 164, 169, 181, 181, 185, 197, 197, 240, 245, 252, 252, 256, 260, 260], "frequencies_at_zone_boundary_cm-1": {"M": [47, 50, 58, 60, 74, 83, 90, 91, 93, 93, 95, 96, 97, 130, 133, 135, 138, 139, 144, 152, 153, 156, 166, 168, 174, 174, 182, 195, 206, 223, 248, 250, 253, 256, 259, 262], "A": [52, 59, 60, 60, 70, 74, 74, 76, 76, 86, 86, 102, 104, 124, 124, 150, 150, 150, 153, 155, 155, 156, 156, 164, 173, 173, 193, 212, 212, 226, 252, 252, 253, 253, 262, 262], "L": [60, 63, 64, 70, 72, 73, 73, 83, 84, 84, 90, 99, 109, 123, 128, 139, 143, 147, 147, 150, 155, 164, 165, 171, 176, 179, 195, 198, 212, 222, 245, 247, 252, 257, 260, 268]}, "dispersion_cm-1": {"(ζ, 0, 0)": {"ζ = 0": [0, 0, 0, 68, 75, 75, 86, 90, 94, 94, 94, 94, 102, 118, 118, 136, 136, 142, 149, 153, 153, 165, 165, 169, 181, 181, 185, 197, 197, 240, 245, 252, 252, 256, 260, 260], "ζ = 1/4*": [25, 33, 59, 64, 71, 78, 80, 88, 91, 94, 96, 97, 98, 124, 124, 136, 138, 140, 147, 152, 153, 165, 167, 170, 171, 177, 184, 197, 202, 231, 245, 253, 253, 257, 259, 261], "ζ = 1/2": [47, 50, 58, 60, 74, 83, 90, 91, 93, 93, 95, 96, 97, 130, 133, 135, 138, 139, 144, 152, 153, 156, 166, 168, 174, 174, 182, 195, 206, 223, 248, 250, 253, 256, 259, 262]}, "(ζ, ζ, 0)": {"ζ = 0": [0, 0, 0, 68, 75, 75, 86, 90, 94, 94, 94, 94, 102, 118, 118, 136, 136, 142, 149, 153, 153, 165, 165, 169, 181, 181, 185, 197, 197, 240, 245, 252, 252, 256, 260, 260], "ζ = 1/3*": [52, 52, 65, 66, 66, 75, 91, 92, 92, 92, 97, 97, 97, 133, 133, 137, 141, 141, 147, 147, 156, 156, 156, 164, 173, 173, 181, 203, 203, 222, 248, 250, 250, 255, 262, 262], "ζ = 1/2": [47, 50, 58, 60, 74, 83, 90, 91, 93, 93, 95, 96, 97, 130, 133, 135, 138, 139, 144, 152, 153, 156, 166, 168, 174, 174, 182, 195, 206, 223, 248, 250, 253, 256, 259, 262]}, "(0, 0, ζ)": {"ζ = 0": [0, 0, 0, 68, 75, 75, 86, 90, 94, 94, 94, 94, 102, 118, 118, 136, 136, 142, 149, 153, 153, 165, 165, 169, 181, 181, 185, 197, 197, 240, 245, 252, 252, 256, 260, 260], "ζ = 1/4": [41, 41, 57, 65, 68, 74, 74, 84, 84, 88, 88, 97, 103, 121, 121, 142, 142, 147, 149, 157, 157, 160, 160, 168, 176, 176, 193, 206, 206, 234, 253, 253, 253, 257, 257, 258], "ζ = 1/2": [52, 59, 60, 60, 70, 74, 74, 76, 76, 86, 86, 102, 104, 124, 124, 150, 150, 150, 153, 155, 155, 156, 156, 164, 173, 173, 193, 212, 212, 226, 252, 252, 253, 253, 262, 262]}}, "density_of_states": {"bin_width_cm-1": 20, "percent_of_modes": [0, 1, 4, 14, 15, 2, 10, 14, 12, 4, 5, 3, 14, 3]}, "mean_frequency_cm-1": 148, "mean_frequency_by_element_cm-1": {"Ca": 154, "Pt": 96, "Ge": 162}, "debye_temperature_of_the_mean_frequency_K": 284, "widest_gap_cm-1": 9, "branch_groups": [{"branches": 13, "range_cm-1": [0, 109], "kinetic_energy_percent": {"Ge": 57, "Pt": 36}}, {"branches": 16, "range_cm-1": [118, 212], "kinetic_energy_percent": {"Ca": 67, "Ge": 26}}, {"branches": 7, "range_cm-1": [221, 270], "kinetic_energy_percent": {"Ge": 90}}], "zero_point_energy_meV_per_atom": 27.6, "vibrational_free_energy_meV_per_atom": {"50 K": 27, "100 K": 22, "200 K": 1, "298 K": -32, "600 K": -176, "1000 K": -427}, "vibrational_entropy_J_per_K_mol_atoms": {"50 K": 4.4, "100 K": 13.5, "200 K": 27.4, "298 K": 36.6, "600 K": 53.6, "1000 K": 66.3}, "isochoric_heat_capacity_J_per_K_mol_atoms": {"50 K": 8.7, "100 K": 17.1, "200 K": 22.4, "298 K": 23.7, "600 K": 24.6, "1000 K": 24.8}, "isochoric_specific_heat_at_298_K_J_per_g_K": 0.289, "mean_on_site_force_constant_N_per_m": {"Ca": 59, "Pt": 138, "Ge": 137}, "rms_displacement_along_one_axis_at_298_K_Å": {"Ca": 0.102, "Pt": 0.086, "Ge": 0.095}, "rms_displacement_along_one_axis_at_0_K_Å": {"Ca": 0.054, "Pt": 0.033, "Ge": 0.043}, "rms_displacement_by_axis_at_298_K_Å": {"Ca": {"c": 0.096, "perpendicular to c": 0.105}, "Pt": {"c": 0.102, "perpendicular to c": 0.077}, "Ge": {"c": 0.125, "perpendicular to c": 0.075}}}, "measured": ["Measured: Debye temperature 305 K (calorimetric, specific heat)."], "ground_state": {"method": "r²SCAN", "program": "dft", "energy_above_hull_meV_per_atom": 0, "magnetic_order": "none"}, "notes_on_the_results": {"notes": ["The zone's boundary is listed only where a wave doubles the cell. The softest mode there has 65% of its kinetic energy on Pt and 27% on Ge, and moves the atoms mostly along c. Pt moves furthest."]}, "run_times": {"this_property": ["r²SCAN single point (12 atoms, 432 k-points): 38 s on 4 vCPUs (Intel Xeon).", "r²SCAN single point, 32 runs: from 22 s (12 atoms, 432 k-points) to 8.2 min (48 atoms, 108 k-points) on 16 vCPUs, summing to 88 min.", "phonopy, phonon spectrum and thermal properties from given force constants (12 atoms): 2 s on 4 vCPUs (Intel Xeon).", "phonopy, phonon density of states from given force constants (12 atoms): 1 s on 4 vCPUs (Intel Xeon).", "phonopy, phonon dispersion from given force constants (12 atoms): 1 s on 4 vCPUs (Intel Xeon).", "Together these used 23 vCPU-hours."]}}